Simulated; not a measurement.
{"formula": "Mo3Fe2N", "space_group": "P4_132", "property": "relaxed structure and formation energy", "method": {"name": "r²SCAN", "program": "dft", "known_error": "On magnetic metals in our tests, it missed measured formation enthalpies by 0.08 eV per atom and volumes by 2% on average. Its competing phases and elements may have used any of our builds. Put on one zero, their energies agreed within 0.13 meV per atom in nine of ten, but about one magnetic run in fifty ended in another state."}, "notes": ["A learned potential took the relaxation's first steps, and DFT finished it. No distortion of lower symmetry was looked for, except any that an order of spins or orbitals brings, so the crystal may be unstable against one.", "The hull is built from a list of measured and predicted phases of these elements, in the same method. Most of those were relaxed by a learned potential and then loosely by DFT, which in a few left the potential's cell as it was.", "In our tests the cohesive energies of 22 transition metals missed by 0.4 eV per atom on average, and a compound carries its elements' errors in proportion.", "The states at the Fermi level are averaged over about 0.1 eV.", "The formation energy is relative to bcc Mo, ferromagnetic bcc Fe and N₂ molecules.", "Our list of phases has no other structure of this formula, so none was compared.", "r²SCAN can give a metal moments that are too large, or that the real one lacks, and can choose the wrong order.", "r²SCAN puts the magnetic metals Cr, Fe and Co too low in energy beside many of their compounds, so this crystal's energy above the hull may be too high."], "structure": {"cell": {"a": 6.699}, "sites": [["Mo", "12d", 0.125, 0.2031, 0.4531], ["Fe", "8c", 0.0694, 0.0694, 0.0694], ["N", "4a", 0.375, 0.375, 0.375]], "relaxed_in": "r²SCAN", "before_relaxation": {"source": "a calculated one from the Alexandria database", "space_group": "P4_132", "cell": {"a": 6.707}, "sites": [["Mo", "12d", 0.125, 0.2022, 0.4522], ["Fe", "8c", 0.0689, 0.0689, 0.0689], ["N", "4a", 0.375, 0.375, 0.375]]}}, "values": {"formation_energy_eV_per_atom": -0.129, "energy_above_hull_meV_per_atom": 53, "cohesive_energy_eV_per_atom": 5.3, "band_gap_eV": 0.0, "states_at_fermi_level_per_eV_per_atom": 0.68, "unenhanced_sommerfeld_coefficient_mJ_per_K2_per_mol_of_atoms": 1.6, "density_g_per_cm3": 9.14, "volume_Å3_per_atom": 12.53, "magnetic_order": "ferromagnetic", "kind_of_order_is_decided_in_this_method": true, "net_moment_μB_per_formula_unit": 4.93, "dimensions_of_bonding": 3, "is_polar": false, "nearest_neighbours_Å": {"Mo–N": 2.1, "Fe–Fe": 2.48}, "neighbours": {"Mo": "2 N at 2.10 Å (156° apart), 6 Fe (2 at 2.75, 2 at 2.78 and 2 at 2.85 Å) and 6 Mo (4 at 2.81 and 2 at 2.82 Å)", "Fe": "3 Fe at 2.48 Å and 9 Mo (3 at 2.75, 3 at 2.78 and 3 at 2.85 Å)", "N": "6 Mo at 2.10 Å"}, "lowest_mixture_of_other_formulas": [{"formula": "Mo", "share_of_atoms": 0.361}, {"formula": "Fe", "share_of_atoms": 0.333}, {"formula": "Mo5N6", "space_group": "P6_3/mcm", "share_of_atoms": 0.306, "formation_energy_eV_per_atom": -0.595, "structure_is_by_analogy": true}], "energy_above_that_mixture_meV_per_atom": 53}, "notes_on_the_results": {"notes": ["The relaxed crystal is itself among the listed phases, one built by analogy."]}, "run_times": {"relaxation_and_ground_state": ["The learned potential PET-OMat, first guess at the structure, which DFT may not use (24 atoms): 7 s on 4 vCPUs (AMD EPYC).", "r²SCAN single point, 5 runs (24 atoms): from 17 s (108 k-points, light settings) to 43 s (128 k-points, spin-polarised, light settings) on 4 vCPUs (Intel Xeon), summing to 2.5 min.", "r²SCAN single point, 9 runs (spin-polarised): from 30 s (24 atoms, 108 k-points, light settings) to 3.7 min (48 atoms, 196 k-points) on 16 vCPUs (Intel Xeon), summing to 12 min.", "r²SCAN relaxation, 3 runs (spin-polarised): from 24 s (24 atoms, 128 k-points, 5 steps) to 2.5 min (48 atoms, 4×4×4 k-mesh, 6 steps) on 16 vCPUs (Intel Xeon), summing to 4.2 min.", "r²SCAN single point with band energies (24 atoms, 500 k-points, bands at 48 k-points, spin-polarised): 66 s on 16 vCPUs (Intel Xeon).", "Together these used 4.9 vCPU-hours."]}}